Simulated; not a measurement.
{"formula": "Ti3FeIr2GaAl2", "space_group": "Amm2", "property": "magnetic ground state among collinear orders", "method": {"name": "r²SCAN", "program": "dft", "known_error": "On metals of V to Ni other than oxides and halides in our tests, it told rightly whether a magnet has a net moment or is an antiferromagnet in 82 of 96, made strong magnets' net moments 14% too large on average, and gave moments to 13 of 22 that have no magnetic order. Its competing phases and elements may have used any of our builds. Put on one zero, their energies agreed within 0.13 meV per atom in nine of ten, but about one magnetic run in fifty ended in another state."}, "notes": ["The moments are spins alone, and a site's is that within a sphere whose radius is about 0.4 of its atom's shortest bond.", "A label such as Ti1 counts that element's sites, in the structure's order.", "The values with spin–orbit coupling rest on a further run, with no atom moved and the spins started along c. All the others leave it out.", "Moments that are too large can reverse the polarisation's sign, as they do in iron.", "r²SCAN puts the magnetic metals Cr, Fe and Co too low in energy beside many of their compounds, so one that has been made can seem unstable, most of all where that element is among its competing phases.", "In our tests r²SCAN made most magnetic metals' net moments too large, a few by over half. A weak moment can be several times too large, and even a large one may not be real."], "caution": "Some of these results are doubtful; see the notes after them.", "structure": {"cell": {"a": 5.923, "b": 12.434, "c": 7.208}, "sites": [["Ti", "4c", 0.2502, 0, 0.4325], ["Ti", "8f", 0.2499, 0.1864, 0.001], ["Fe", "4c", 0.2853, 0, 0.8129], ["Ir", "4d", 0, 0.169, 0.3154], ["Ir", "4e", 0.5, 0.1687, 0.3152], ["Ga", "2a", 0, 0, 0.0857], ["Ga", "2b", 0.5, 0, 0.1035], ["Al", "4d", 0, 0.1353, 0.675], ["Al", "4e", 0.5, 0.1447, 0.6668]], "relaxed_in": "r²SCAN", "starting_structure": "a calculated one from the Open Quantum Materials Database"}, "values": {"magnetic_order": "ferromagnetic", "kind_of_order_is_decided_in_this_method": false, "net_moment_μB_per_formula_unit": 1.86, "magnetisation_T": 0.16, "site_moments_μB": {"Ti1": -0.05, "Ti2": -0.07, "Fe": 2.15}, "spin_polarisation_at_fermi_level_percent": -6, "with_spin_orbit": {"sizes_of_spin_moments_μB": {"Fe": 2.14}, "net_spin_moment_μB_per_formula_unit": 1.81}, "without_it_on_the_same_k_points": {"sizes_of_spin_moments_μB": {"Fe": 2.15}, "net_spin_moment_μB_per_formula_unit": 1.84}, "list_of_orders_from_another_structure_or_filling": [{"order": "spins opposed in none of the Fe–Fe pairs at 2.95 Å and half at 7.21 Å", "energy_meV_per_magnetic_atom": -4.8}, {"order": "spins opposed in none of the Fe–Fe pairs at 2.95 Å and 3/4 at 7.21 Å", "energy_meV_per_magnetic_atom": -3.4}, {"order": "spins opposed in none of the Fe–Fe pairs at 2.95 Å and all at 7.21 Å", "energy_meV_per_magnetic_atom": -1.7}, {"order": "parallel spins", "energy_meV_per_magnetic_atom": 0}, {"order": "spins opposed in all of the Fe–Fe pairs at 2.95 Å and 3/4 at 7.21 Å", "energy_meV_per_magnetic_atom": 10.0}]}, "ground_state": {"method": "r²SCAN", "program": "dft", "energy_above_hull_meV_per_atom": 75}, "notes_on_the_results": {"notes": ["By their coarse meshes of k-points, the list's energies can be several meV off.", "The runs in the list of orders had another structure, spin state or filling of the orbitals than the ground state, so their energies don't measure the coupling of its spins.", "The polarisation is averaged over about 0.1 eV, and is negative since it favours the minority spin.", "The crystal's relaxation began in space group Amm2 with 9 atoms in the primitive cell, and didn't keep that symmetry.", "The magnetic order is undecided, since an order that lay near or below parallel spins in rougher runs has no final run on this structure. The values are for the lowest that has one.", "This is the lowest state found from 15 collinear starts. The list's distances and energies, per Fe, are from rougher runs with fewer k-points, on the structure to which parallel spins first relaxed. With the two compared states relaxed and with the full k-points, the best other state (spins opposed in half of the pairs at 2.95 Å and none at 7.21 Å) lies 36 meV per Fe higher. The list leaves out further states, from +10.6 up.", "Parallel spins gain 116 meV per Fe by a distortion that changes the crystal's symmetry, to which an opposed order led.", "Another order, which lay 4.8 meV per Fe below parallel spins in the rougher runs, has no final run on this state's structure. So their lead may be smaller."]}}